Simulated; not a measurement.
{"formula": "Nb2NiRuSn2", "space_group": "I-42d", "property": "self-trapping of a carrier as a small polaron", "of": {"carrier": "hole"}, "method": {"name": "r²SCAN supercell at one k-point, searched from several distortions in PBEsol, with the carrier's self-interaction avoided by taking its energy from an orbital of the distorted, neutral cell and its forces from a run with a twentieth of it", "program": "VASP 6.6.1, with our DFT code for the permittivities", "known_error": "In 34 cases in oxides and halides, of which only three were free holes, it agreed with measurement on whether a carrier traps itself."}, "notes": ["The values leave out spin–orbit coupling.", "The remaining notes are on the crystal's structure and ground state.", "In an intermetallic compound, boride, carbide or silicide of a transition metal, the gap in r²SCAN can be too wide as well as too narrow."], "structure": {"cell": {"a": 6.085, "c": 12.134}, "sites": [["Nb", "8d", 0.2532, 0.25, 0.125], ["Ni", "4a", 0, 0, 0], ["Ru", "4b", 0, 0, 0.5], ["Sn", "8d", 0.7626, 0.25, 0.125]], "relaxed_in": "r²SCAN", "starting_structure": "a calculated one from the Open Quantum Materials Database"}, "values": {"trapping_energy_eV": 0.0}, "ground_state": {"method": "r²SCAN", "program": "our DFT code", "energy_above_hull_meV_per_atom": 0, "magnetic_order": "none"}, "notes_on_the_results": {"notes": ["The supercell has 60 atoms, and its images lie 11.4 Å apart. In that cell, at one mean-value k-point, away from Γ, VASP relaxed three starting distortions with PBEsol, in which none bound the hole, and then the likeliest of them with r²SCAN. In r²SCAN, at that k-point, the undistorted cell's highest filled orbital is 36% on Nb, 35% on Ru, 22% on Sn and 7% on Ni, counting only what lies within spheres about the atoms.", "No self-trapped hole was found. From the likeliest starting structure it spread too far to count as localised in both functionals, even when the forces that it exerts on the atoms were artificially increased. So the trapping energy is given as 0. A large polaron, wider than the cell, isn't ruled out.", "A starting distortion around a single atom was calculated for Nb, Ru and Sn, and for no other element. Much of the valence-band top lies on Ru. The ions of Ni are kept low-spin, and the method hasn't been tested on them."]}, "run_times": {"this_property": ["Our DFT code, r²SCAN single point (12 atoms, 75 k-points): 10 s on 4 vCPUs (AMD EPYC).", "Our DFT code, r²SCAN DFPT Γ-point phonons, permittivity and Born charges with their ground state (12 atoms, 200 k-points, further k-points of its own for the field's response): 2.6 min on 16 vCPUs (AMD EPYC)."]}}